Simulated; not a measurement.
{"formula": "RhPd3Pt8", "space_group": "P1", "property": "Bader charges", "method": {"name": "r²SCAN, with Bader's analysis of the density", "program": "our DFT code", "known_error": "In our tests on over 100 crystals, our DFT code's and VASP's mean charges of an element differed by 0.01 e in the median, and by about 0.3 e at most, in perchlorates, where our DFT code's match a calculation with all the electrons."}, "notes": ["Sites are numbered by element in the order of the structure's list, and are given only where an element's atoms differ by 0.05 e or more.", "A Bader charge is not an oxidation state: in a salt it's usually smaller, and in an alloy it also counts how the atoms share the space.", "Our own script averages the atoms' charges, and gives any maximum of the density on a bond between two like atoms of a non-metal or metalloid to those atoms.", "Electrons between the atoms, as in an electride, count as an atom's unless the density has a maximum there.", "The values leave out spin–orbit coupling.", "The remaining notes are on the crystal's structure and ground state.", "The magnetic orders were compared without spin–orbit coupling, which is strong on Rh, and can change which is lowest.", "r²SCAN can give a metal moments that are too large, or that the real one lacks, and can choose the wrong order."], "caution": "The crystal's structure or ground state is in some doubt; see the notes after the results.", "structure": {"cell": {"a": 4.802, "b": 5.548, "c": 7.343, "alpha": 112.1, "beta": 90.11, "gamma": 90.03}, "sites": [["Rh", "1a", 0, 0, 0], ["Pd", "1a", 0.3335, 0.3342, 0.6685], ["Pd", "1a", 0.1665, 0.9173, 0.3326], ["Pd", "1a", 0.4981, 0.2527, 1.0042], ["Pt", "1a", 0.3316, 0.8353, 0.6717], ["Pt", "1a", 0.1637, 0.4157, 0.3316], ["Pt", "1a", 0.5007, 0.7568, 0.0045], ["Pt", "1a", 0.8339, 0.586, 0.6707], ["Pt", "1a", 0.8338, 0.084, 0.6715], ["Pt", "1a", 0.6695, 0.1691, 0.3354], ["Pt", "1a", 0.6649, 0.6699, 0.3377], ["Pt", "1a", 0.9976, 0.5007, 1.0003]], "relaxed_in": "r²SCAN", "starting_structure": "a calculated one from the Alexandria database"}, "values": {"mean_charges_e": {"Rh": 0.27, "Pd": 0.13, "Pt": -0.08}, "charges_of_unlike_sites_e": {"Pt1": -0.08, "Pt2": -0.08, "Pt3": -0.1, "Pt4": -0.06, "Pt5": -0.08, "Pt6": -0.09, "Pt7": -0.06, "Pt8": -0.12}, "mean_basin_volumes_Å3": {"Rh": 13.7, "Pd": 13.8, "Pt": 15.8}}, "ground_state": {"method": "r²SCAN", "program": "our DFT code", "energy_above_hull_meV_per_atom": 13, "magnetic_order": "ferromagnetic"}, "notes_on_the_results": {"notes": ["The remaining notes are on the crystal's structure and ground state.", "The crystal's relaxation moved far from the starting structure."]}, "run_times": {"this_property": ["Our DFT code, r²SCAN single point with Bader charges (12 atoms, 480 k-points, spin-polarised): 9.3 min on 16 vCPUs (Intel Xeon)."]}}